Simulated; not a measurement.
{"property": "adsorption energy beyond DFT", "adsorbate": "CO", "adsorbate_name": "carbon monoxide", "adsorbate_formula": "CO", "surface": "bare anatase TiO₂(101)", "series": ["Adsorption of light diatomic gases on bare anatase TiO₂(101), changing the molecule", "Adsorption of CO on bare oxides, changing the oxide", "Adsorption of CO on bare TiO₂ and SrTiO₃, changing the form and face"], "definition": "The energy of the slab with one adsorbate, less those of the relaxed clean slab and the free adsorbate, so that a negative one means binding. It has no zero-point, thermal or spin–orbit term.", "slab": "The slab was cut from the bulk crystal, with 4 corrugated layers, of which the lowest is held. Its back is bare and relaxed. Its cell has 96 O and 48 Ti, and one adsorbate on one side, which is 0.86 per nm².", "structures": "A value beyond DFT is from single points on r²SCAN+rVV10's lattice and structures, and not at its own minimum. The structure with the adsorbate is the lowest found in which it stays whole, from poses that learned potentials proposed. Its C is bonded to 1 Ti of the surface.", "methods": {"RPA": "Exact exchange and the RPA's correlation on PBEsol's orbitals, with PAW, cutoffs of 570 eV for the orbitals and 200 eV for the response, and the DFT code's own corrections for that cutoff and for the mesh. It takes the whole slab, without spin, in a cell 26 Å high, with the Γ point, and the free adsorbate in a box. rSE adds renormalised single excitations.", "the functionals": "Plane-wave PAW DFT, with a dipole correction and Gaussian smearing of 0.01 eV, extrapolated to none. r²SCAN+rVV10 relaxed the slabs at a cutoff of 570 eV with the Γ point. rev-vdW-DF2, RPBE-D3, HSE06-D3 and ωB97M-V are self-consistent single points on those structures, at 510 eV (570 for ωB97M-V). D3 is the dftd3 library's, with zero damping for RPBE and Becke–Johnson damping for HSE06. The free adsorbate is in a box, at Γ. The DFT code's cutoffs are the middle of a smooth edge, and its single points have its search for lower electronic states. The slab's runs have no spin, and that with the adsorbate was tested for a magnetic state."}, "known_errors": {"beyond DFT": "Against 13 measured energies of small molecules on bare TiO₂, RPA+rSE erred by 0.23 eV (29%) on average, nearly all by binding too strongly, which missed our marks; RPA erred by 0.06 eV (8%) on average, which met our marks; r²SCAN+rVV10 erred by 0.14 eV (18%) in the same cases. rSE can overshoot in bonds to a metal with an empty d shell. In 76 adsorptions on covalent faces, mostly weak ones (with a median of 0.4 eV), correcting a cluster to CCSD(T) moved RPA+rSE by 0.03 eV (6%) on average, and the RPA alone lay 0.09 eV (17%) from the result. In tests of convergence alone, a finer mesh or a higher response cutoff moved the RPA by 0.01 eV (1%) on average.", "the functionals": "Against 25 measured energies of small molecules on bare MgO, TiO₂ and ZnO, r²SCAN+rVV10 passed our check. It missed them by 0.12 eV on average (20% of their mean), always binding too strongly, and changes between like cases by 0.08 eV (23%). The other methods' errors in the energies were 9% in rev-vdW-DF2, 17% in RPBE-D3, 24% in HSE06-D3 and 19% in ωB97M-V. In 76 adsorptions of molecules on silicon and, less often, its oxide and nitride, mostly weak ones, the mean differences from our values corrected to CCSD(T) were 8% (0.05 eV) for r²SCAN+rVV10, 10% for rev-vdW-DF2, 12% for ωB97M-V, 15% for RPBE-D3 and 17% for HSE06-D3. In 70 random cases, two searches that were at least as thorough as this one differed by over 0.05 eV in five (by up to 1.2 eV, or about 50%), and in a sixth only one of them found a minimum with the molecule whole. So a lower structure is missed in a few per cent or more. In 25 cases, 1.3 to 2 times the area moved the energy by 0.02 eV on average (1%), and 0.19 at most. In 27 cases on nine crystalline faces, a slab half as thick again moved it by 0.01 eV on average (1%) and 0.08 at most, but on rutile TiO₂(110) the thickness moved it by up to 0.3 eV (12%)."}, "adsorption_energy_eV": {"RPA+rSE": -0.56, "RPA": -0.36, "r²SCAN+rVV10": -0.51, "rev-vdW-DF2": -0.43, "RPBE-D3": -0.34, "HSE06-D3": -0.49, "ωB97M-V": -0.46}, "agreement": "All the methods agree on the sign.", "parts_of_RPA+rSE_eV": {"without_correlation": 0.1, "RPA_correlation": -0.46, "single_excitations": -0.2}, "structure": {"about": "In Å, from the slab's nearest atom, with z along the outward normal.", "cell_ang": [[11.325, 0.0, 0.0], [0.0, 10.247, 0.0], [0.0, 0.0, 30.0]], "adsorbate": ["C 0.00 -1.07 2.23", "O -0.01 -1.58 3.23"], "nearest_atoms_of_the_slab": ["Ti 0.00 0.00 0.00", "O -1.90 -0.49 0.12", "O 1.91 -0.49 0.12", "O 0.00 -1.93 -0.64", "O 0.00 1.63 0.83", "O -1.87 -3.49 0.78", "O 1.87 -3.49 0.78", "Ti -1.89 -2.33 -0.64", "Ti 1.89 -2.33 -0.64", "O 0.00 0.96 -1.54"]}, "run_times": ["the RPA on PBEsol's orbitals, in the DFT code (146 atoms): 68 s on one H200.", "the RPA on PBEsol's orbitals, in the DFT code (144 atoms): 75 s on one H100.", "the RPA on PBEsol's orbitals, for the free adsorbate, in the DFT code (2 atoms): 14 s on one H200."]}